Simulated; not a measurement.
{"formula": "Rb6InAs3", "space_group": "P2_1/m", "property": "orbital make-up of the electronic states", "method": {"name": "r²SCAN+rVV10, with Löwdin's projections of the states", "program": "our DFT code", "known_error": "In our tests on 61 crystals, our DFT code and VASP agreed within 0.05 eV on a centre and 1 point on a share nine times in ten, but another choice of orbitals often changes a share by 10 to 60% of itself, and typically moves a centre by 0.1 eV, or by 0.3 for an early metal's d and 0.7 for a metal's p."}, "notes": ["Our DFT code projects the states on free atoms' orbitals, made orthogonal by Löwdin's method, and our own script averages over energy, so counts and shares are approximate.", "A shell's centre is the mean energy of the middle 80% of its filled states, over all its element's atoms, and its marks are the means around their 10% and 90% points. Its count includes its share of the bonds, so a formally empty shell has one too.", "Energies are from the valence-band top, and states are counted down to −17 eV. A shell may have gaps between its marks, so its centre is a mean and needn't be a level. Weight in a distant band can pull a mark far out, and the centre too.", "The shares of the highest filled and the lowest empty state are means over any states that are degenerate with them. Those within 0.3 eV can differ, since a flatter band nearby can outweigh that state.", "These states are calculated without spin–orbit coupling, which would split In 5p and Rb 4p."], "caution": "Some of these results are doubtful; see the notes after them.", "values": {"filled_shells": {"Rb 4p": {"electrons_per_atom": 6.0, "centre_eV": -12.25, "lower_mark_eV": -12.7, "upper_mark_eV": -11.9}, "In 5s": {"electrons_per_atom": 1.1, "centre_eV": -5.46, "lower_mark_eV": -9.6, "upper_mark_eV": -4.2}, "In 5p": {"electrons_per_atom": 2.0, "centre_eV": null, "lower_mark_eV": null, "upper_mark_eV": -1.2}, "As 4s": {"electrons_per_atom": 1.7, "centre_eV": -9.19, "lower_mark_eV": -9.9, "upper_mark_eV": -7.2}, "As 4p": {"electrons_per_atom": 4.5, "centre_eV": -0.86, "lower_mark_eV": -2.6, "upper_mark_eV": -0.2}}, "shares_within_0.3_eV_of_the_valence_band_top_percent": {"As 4p": 91, "the rest": 8}, "shares_within_0.3_eV_of_the_conduction_band_bottom_percent": {"As 4s": 18, "As 4p": 16, "In 5s": 4, "In 5p": 1, "the rest": 61}, "shares_of_the_highest_filled_state_percent": {"As 4p": 90, "the rest": 9}, "shares_of_the_lowest_empty_state_percent": {"As 4s": 21, "As 4p": 8, "In 5s": 4, "the rest": 67}}, "structure": {"cell": {"a": 10.17, "b": 6.011, "c": 11.815, "beta": 100.96}, "sites": [["Rb", "2e", 0.0325, 0.25, 0.0721], ["Rb", "2e", 0.0573, 0.25, 0.4631], ["Rb", "2e", 0.3679, 0.25, 0.9832], ["Rb", "2e", 0.3851, 0.25, 0.3288], ["Rb", "2e", 0.41, 0.25, 0.6348], ["Rb", "2e", 0.7507, 0.25, 0.2184], ["In", "2e", 0.8259, 0.25, 0.7217], ["As", "2e", 0.0832, 0.25, 0.7759], ["As", "2e", 0.6749, 0.25, 0.8802], ["As", "2e", 0.7096, 0.25, 0.5059]], "relaxed_in": "r²SCAN+rVV10", "starting_structure": "a calculated one from the Open Quantum Materials Database"}, "ground_state": {"method": "r²SCAN+rVV10", "program": "our DFT code", "energy_above_hull_meV_per_atom": 0, "magnetic_order": "none"}, "notes_on_the_results": {"notes": ["Part of In 5p lies far down, among the s bands, which pull its lower mark down to −9.6 eV, and can pull its centre too, which comes out at −3.37 eV, so neither is given as a value.", "The highest energy at which Rb 4p holds most of the states is −11.63 eV, and the next band begins 1.85 eV above that.", "The rest of the states lies in shells that aren't named, such as most elements' outer s, or in no orbital, as between the atoms. At the conduction-band bottom it is so large that the named shells are a poor description. Most metals' empty p shells aren't projected on, so their neighbours' counts and shares take in part of that weight.", "The remaining notes are on the crystal's structure and ground state.", "At its size, the gap in r²SCAN+rVV10 is typically 20 to 40% too narrow, by our tests, and can be under half the real one."]}, "run_times": {"this_property": ["Our DFT code, r²SCAN+rVV10 single point with density of states (20 atoms, 45 k-points, 270-point k-mesh for the density of states): 1.9 min on 16 vCPUs (Intel Xeon)."]}}